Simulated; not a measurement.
{"property": "how strain changes a hop's barrier", "host": "rock-salt MgO", "formula": "MgO", "defect": "N on a site of O paired with a vacancy of O", "symbol": "N_O–v_O", "method": "Plane-wave PAW DFT, in a supercell of 160 sites with one k-point away from Γ, Gaussian smearing of 0.01 eV and no symmetry, at 0 K and without vibrations, dispersion or spin–orbit coupling. The starts are the lowest form and the highest saddle of the lowest path for long-range travel that a search with elastic bands had found in r²SCAN, without strain and with an older build. That path keeps the vacancy within 4.3 Å of the guest. r²SCAN relaxed the atoms to 0.005 eV/Å without strain, and to 0.01 at each strain of the series. The saddle, to twice those forces, came from a minimum-mode search that tested its curvature and order once but not its ends, and was mostly followed by relaxations across that mode and our own Newton steps along it. HSE06 and PBEsol each moved the atoms again, without strain. Each method has its own lattice and elastic constants, and its cutoff's middle is 570 eV in r²SCAN, 510 eV in HSE06 and 510 eV in PBEsol. Each relaxed cell was searched for lower electronic states. A strained one starts from the unstrained structure and magnetic order, so another form may come lower under strain. Dipoles come from the stress less the perfect supercell's, averaged over the defect's own symmetry. Charged formation energies have Kumagai and Oba's correction, with r²SCAN's static permittivity and its slope in the strain. Their dipoles take the band edge's own slope, in place of the program's estimated offset. A barrier is a plain difference of energies.", "known_error": "This kind missed its check against measurements. The main methods missed five measured migration volumes, all small, by 93% of their mean size on average. Only one was in a host with a gap, germanium, where r²SCAN has the right sign but over twice the size. No saddle's anisotropy was checked. A migration volume can depend on the supercell's size, mostly in oxides and Ge. In r²SCAN a larger supercell changed 13 of 77 migration volumes by over 10% and 0.5 Å³, with a median of 19% among those. Ten of them were among the 32 in oxides, and two among the five in Ge.", "definitions": "Strain and stress are positive in tension. The conventional cell's a lies along x and its b in the plane of x and y, and tensors are listed as xx, yy, zz, yz, xz and xy. The elastic dipole is minus the formation energy's slope in the strain, with the atoms' chemical potentials fixed. The relaxation volume is that energy's slope in the pressure, where 1 Å³ is 6.24 meV/GPa. It's the crystal's change of volume at a fixed number of sites. An atom's listed neighbours are only its nearest, and may leave out bonds that are over about a tenth longer. So these volumes and the series leave out the new site that a vacancy's atom may take elsewhere, which its formation volume and enthalpy would include. A charged defect's values depend on where its electrons go, and have the Fermi level tied to the valence band's top unless they name the conduction band. Where a strain splits either edge, dipoles and slopes take its mean. The barrier is the saddle's energy over the lowest form's, which needn't lie beside it, and leaves out the defect's formation. The migration dipole is the saddle's less the mean over the lowest form's orientations, and a positive migration volume means that pressure raises the barrier. Under biaxial strain the crystal is a film on the named plane with a free face, and under uniaxial stress a bar along the named direction with free sides, both by linear elasticity. Slopes are for the printed orientation under each equivalent plane or direction. The series takes at each sign the one that lowers the energy most, as if the defect could turn, and does so for the form and the saddle separately, so it gives the easiest copy of this hop, which needn't be enough for long-range travel. The barrier's slopes hold only while a strain splits the lowest form's orientations by less than kT.", "notes": ["Another saddle on the path lay within 0.15 eV of this one, and could become the highest under strain.", "This charge needn't be the stable one at a given Fermi level."], "host_crystal": {"space_group": "Fm-3m", "a_b_c_Å": {"r²SCAN": [4.204, 4.204, 4.204], "HSE06": [4.202, 4.202, 4.202], "PBEsol": [4.215, 4.215, 4.215]}, "volume_per_atom_Å3": {"r²SCAN": 9.29, "HSE06": 9.27, "PBEsol": 9.36}, "bulk_modulus_GPa": {"r²SCAN": 167, "HSE06": 167, "PBEsol": 157}, "elastic_constants_in_r²SCAN_GPa": {"C11": 310, "C12": 95, "C44": 157}, "band_gap_eV": {"r²SCAN": 5.69, "HSE06": 6.55, "PBEsol": 4.62}, "gap_under_pressure_meV_per_GPa": {"r²SCAN": 61.2, "HSE06": 64.5, "PBEsol": 61.0}}, "lowest_form": {"charge": 1, "net_spin_μB": 0, "structure_in_r²SCAN": {"point_group_within_0.1_Å": "mm2", "in_words": "One N has 6 Mg at 2.03 to 2.14 Å, and lies on a site of O, which in the perfect crystal has 6 neighbours at a mean 2.10 Å. A site of O, which in the perfect crystal has 6 neighbours at a mean 2.10 Å, is empty, with 6 Mg at 2.29 Å from its middle.", "nearest_atoms_Å": ["N -1.02 -1.02 0.00", "Mg -1.27 0.99 0.00", "Mg 0.99 -1.27 0.00", "Mg -1.07 -1.08 -2.07", "Mg -1.07 -1.08 2.07", "Mg -3.16 -1.09 0.00", "Mg -1.09 -3.16 0.00", "Mg 1.01 3.31 0.00", "Mg 1.00 1.00 -2.29", "Mg 1.00 1.00 2.29", "Mg 3.31 1.01 0.00"]}, "Bader_charges_and_volumes_in_r²SCAN": "N -2.40 e and 18.4 Å³; the perfect host's Mg +1.74 e and 4.4 Å³; the perfect host's O -1.74 e and 14.1 Å³", "elastic_dipole_eV": {"r²SCAN": [7.0, 7.0, 9.2, 0.0, 0.0, -1.6], "HSE06": [6.9, 6.9, 9.1, 0.0, 0.0, -1.5], "PBEsol": [6.6, 6.6, 8.5, 0.0, 0.0, -1.5]}, "relaxation_volume_Å3": {"r²SCAN": 7.5, "HSE06": 7.3, "PBEsol": 7.4}, "relaxation_volume_with_the_Fermi_level_at_the_conduction_band_Å3": {"r²SCAN": 17.3, "HSE06": 17.7, "PBEsol": 17.2}}, "saddle": {"charge": 1, "net_spin_μB": 0, "structure_in_r²SCAN": {"point_group_within_0.1_Å": "mmm", "in_words": "One N lies between the sites, with 2 Mg at 1.85 Å. A site of O, which in the perfect crystal has 6 neighbours at a mean 2.10 Å, is empty, with 2 Mg at 2.06 Å and 4 Mg at 2.25 to 2.38 Å from its middle. A site of O, which in the perfect crystal has 6 neighbours at a mean 2.10 Å, is empty, with 2 Mg at 2.06 Å and 4 Mg at 2.25 to 2.37 Å from its middle. The host's other largest moves are Mg by 0.37 Å and Mg by 0.36 Å.", "nearest_atoms_Å": ["N 0.00 0.00 0.00", "Mg -1.31 1.31 0.00", "Mg 1.31 -1.31 0.00", "Mg -0.95 -0.95 -2.06", "Mg 0.95 0.95 -2.06", "Mg -0.95 -0.95 2.06", "Mg 0.94 0.95 2.06", "Mg -3.30 -1.02 0.00", "Mg 3.30 1.02 0.00", "Mg 1.02 3.31 0.00", "Mg -1.02 -3.31 0.00"]}, "Bader_charges_and_volumes_in_r²SCAN": "N -2.38 e and 22.3 Å³", "elastic_dipole_eV": {"r²SCAN": [13.2, 13.2, 7.4, 0.0, 0.0, -12.9], "HSE06": [12.8, 12.8, 7.2, 0.0, 0.0, -12.7], "PBEsol": [12.6, 12.6, 7.0, 0.0, 0.0, -12.0]}, "relaxation_volume_Å3": {"r²SCAN": 10.8, "HSE06": 10.5, "PBEsol": 10.9}, "relaxation_volume_with_the_Fermi_level_at_the_conduction_band_Å3": {"r²SCAN": 20.6, "HSE06": 20.8, "PBEsol": 20.7}}, "hop": {"largest_moves_between_its_ends": "N by (2.0, 2.0, 0.0) Å", "barrier_eV": {"r²SCAN": 2.58, "HSE06": 2.53, "PBEsol": 2.43}, "migration_dipole_eV": {"r²SCAN": [5.4, 5.4, -0.3, 0.0, 0.0, -12.9], "HSE06": [5.2, 5.2, -0.4, 0.0, 0.0, -12.7], "PBEsol": [5.4, 5.4, -0.3, 0.0, 0.0, -12.0]}, "migration_volume_Å3": {"r²SCAN": 3.4, "HSE06": 3.2, "PBEsol": 3.5}, "slopes_of_the_barrier": {"meV_per_%_of_biaxial_strain": {"(0 0 1)": {"r²SCAN": -111, "HSE06": -107, "PBEsol": -109}, "(0 1 0), (1 0 0)": {"r²SCAN": -18, "HSE06": -14, "PBEsol": -18}}, "meV_per_%_of_strain_under_uniaxial_stress": {"[1 1 0]": {"r²SCAN": 83, "HSE06": 82, "PBEsol": 76}, "[1 -1 0]": {"r²SCAN": -188, "HSE06": -184, "PBEsol": -179}, "[1 0 -1], [0 1 1], [1 0 1], [0 1 -1]": {"r²SCAN": -9, "HSE06": -7, "PBEsol": -8}}}, "classical_rates_with_an_assumed_prefactor_of_1e13_per_s": {"at_400_°C": {"log10_of_hops_per_s": {"r²SCAN": -6.3, "HSE06": -5.9, "PBEsol": -5.2}, "factor_at_1_GPa_of_pressure": {"r²SCAN": 0.69, "HSE06": 0.71, "PBEsol": 0.68}, "range_of_the_methods_in_decades": 1.2}}}, "agreement_of_the_methods": "Each of the defect's volumes and slopes has 3 methods. Of the 10 that aren't close to zero, they agree on every sign, and their range is a median 4% of the largest size.", "series_in_r²SCAN": {"hydrostatic_pressure": {"volume_change_%": [-1.5, 0.0, 1.5], "pressure_GPa": [2.58, 0.0, -2.42], "lowest_form": {"mean_distance_from_N_to_its_6_nearest_Mg_Å": [2.07, 2.079, 2.088], "mean_distance_from_an_empty_site_of_O_to_its_neighbours_Å": [2.273, 2.289, 2.305]}, "saddle": {"mean_distance_from_N_to_its_2_nearest_Mg_Å": [1.844, 1.851, 1.858], "mean_distance_from_an_empty_site_of_O_to_its_neighbours_Å": [2.217, 2.231, 2.244]}, "barrier_eV": [2.638, 2.585, 2.532]}, "biaxial_strain_on_(0 0 1)_unless_another_is_named": {"strain_%": [-2.0, -1.0, 0.0, 1.0, 2.0], "stress_GPa": [-7.88, -3.7, 0.0, 3.26, 6.12], "volume_change_per_unit_strain": 1.39, "lowest_form": {"plane": ["(0 0 1)", "(0 0 1)", null, "(0 1 0)", "(0 1 0)"], "mean_distance_from_N_to_its_6_nearest_Mg_Å": [2.062, 2.071, 2.079, 2.088, 2.096], "mean_distance_from_an_empty_site_of_O_to_its_neighbours_Å": [2.26, 2.274, 2.289, 2.304, 2.32]}, "saddle": {"plane": ["(0 1 0)", "(0 1 0)", null, "(0 0 1)", "(0 0 1)"], "mean_distance_from_N_to_its_2_nearest_Mg_Å": [1.848, 1.849, 1.851, 1.865, 1.879], "mean_distance_from_an_empty_site_of_O_to_its_neighbours_Å": [2.206, 2.218, 2.231, 2.243, 2.256]}, "barrier_eV": [2.628, 2.615, 2.585, 2.486, 2.39]}, "uniaxial_stress_along_[1 1 0]_unless_another_is_named": {"strain_%": [-1.0, 0.0, 1.0], "stress_GPa": [-3.4, 0.0, 3.19], "volume_change_per_unit_strain": 0.66, "lowest_form": {"direction": ["[1 1 0]", null, "[1 -1 0]"], "mean_distance_from_N_to_its_6_nearest_Mg_Å": [2.078, 2.079, 2.085], "mean_distance_from_an_empty_site_of_O_to_its_neighbours_Å": [2.281, 2.289, 2.295]}, "saddle": {"direction": ["[1 1 0]", null, "[1 -1 0]"], "mean_distance_from_N_to_its_2_nearest_Mg_Å": [1.849, 1.851, 1.862], "mean_distance_from_an_empty_site_of_O_to_its_neighbours_Å": [2.224, 2.231, 2.236]}, "barrier_eV": [2.529, 2.585, 2.405]}}, "run_times": ["r²SCAN relaxation and search for lower states of the perfect supercell, in the DFT code (160 atoms): 104 s on 8 vCPUs (AMD EPYC).", "r²SCAN relaxation and search for lower states, in the DFT code (159 atoms): 173 s on 8 vCPUs (AMD EPYC).", "r²SCAN relaxations and searches for lower states under strain of the perfect supercell, in the DFT code, 5 runs (160 atoms): 143 to 324 s each on 8 vCPUs (AMD EPYC).", "r²SCAN relaxations and searches for lower states under strain, in the DFT code (159 atoms): 2,319 s on 8 vCPUs (Intel Xeon).", "r²SCAN saddle search and search for lower states, in the DFT code (159 atoms): 578 s on 8 vCPUs (AMD EPYC).", "r²SCAN saddle searches and searches for lower states under strain, in the DFT code (159 atoms): 992 s on 8 vCPUs (AMD EPYC).", "HSE06 relaxation and search for lower states of the perfect supercell, in the DFT code (160 atoms): 27 s on one H100.", "HSE06 relaxation and search for lower states, in the DFT code (159 atoms): 32 s on one H200.", "HSE06 saddle search and search for lower states, in the DFT code (159 atoms): 25 s on one H200.", "PBEsol relaxation and search for lower states of the perfect supercell, in the DFT code (160 atoms): 60 s on 8 vCPUs (AMD EPYC).", "PBEsol relaxation and search for lower states, in the DFT code (159 atoms): 112 s on 8 vCPUs (AMD EPYC).", "PBEsol saddle search and search for lower states, in the DFT code (159 atoms): 113 s on 8 vCPUs (AMD EPYC)."]}